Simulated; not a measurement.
{"series": "the step X• + H₂O → X–OH + H (X is the site's own atom), at the dangling bonds in a stack of SiO₂ on Ge(001)", "what_changes": "the site", "about": "These values are gathered from the members' own records, and the series may have further members that aren't given here. A pair of members is compared in the methods that have both. The methods disagree on it if two put it in opposite orders, each by more than any stated margin, and it's otherwise too close to tell if one is within that margin. Signs are counted likewise. A percentage is null where the mean size is within the margin. Agreement between methods doesn't show that they're right.", "quantities": [{"quantity": "the top's height over the separated reactants, with the site neutral, any molecule in the gas and any carrier at the band edge of Ge, in eV", "methods_and_checks": ["Plane-wave PAW DFT, with waves that fade out about a cutoff of 510 eV and end at 561, the one k-point (¼, ¼, ¼) and 0.01 eV of Gaussian smearing. A learned potential proposed each route, and r²SCAN and HSE06 each relaxed its ends and its elastic band, unless a member's note says otherwise. The other hybrids are single points on HSE06's path, and the other functionals on r²SCAN's. Each member has its own lowest route, so the partner atoms can differ, as well as what the series changes. A route has a start and an end. Each is this route's own local minimum, with the reactants or the products side by side, and their lowest form can lie well under it. A site alone was relaxed once from the clean stack's structure, with no search for lower forms. Against 10 measured activation energies of H₂'s reaction with dangling bonds and of the H's loss, with zero-point terms, HSE06 was 0.35 eV off on average (16% of their size). That missed our marks, but beat predicting no change between like cases. The others' mean misses were: HISS 0.36 eV (17%), r²SCAN 0.39 eV (18%). At the Si and Ge of a channel, its barriers counted from H₂ in the gas were on average 0.33 eV too low (21%), and its energies to free an H atom 0.48 eV too high (18%). Some of the measured barriers count from H₂ dissolved in the oxide, which could move that first error by 0.1 eV (6%) either way. Those are all in Si, SiGe, SiC or SiO₂, and no other material's, passivant's or step's energy was checked."], "members": [{"member": "a dangling bond on Ge, backed by three Ge, at H97, 0.7 Å into the Ge from interface 1, Ge(001) under SiO₂", "note": "In HSE06 and r²SCAN the H that is given off ends bonded to Ge91, and not as a free atom. In HSE06 and r²SCAN the program warned that an end may lie above its minimum, which would make the barrier from it too low. In HSE06 the path passes a well of at least 0.35 eV, so it is more than one step, and only one of its tops was climbed. In HSE06 the path dips at least 0.12 eV under its end on that side of the top, so the barrier from that dip is higher. In r²SCAN the path passes a well of at least 0.34 eV, so it is more than one step, and only one of its tops was climbed. In r²SCAN the path dips at least 0.34 eV under its end on that side of the top, so the barrier from that dip is higher."}, {"member": "a dangling bond on Ge, backed by three Ge, at H99, 1.1 Å into the Ge from interface 2, Ge(001) under SiO₂", "note": "In HSE06 and r²SCAN the H that is given off ends bonded to Ge1, and not as a free atom. In HSE06 and r²SCAN the top still has the end's bonds unstretched. They change between other images, where a top of their own wasn't climbed, and could be higher.", "HSE06": 1.53, "HISS": 1.52, "LC-ωPBE": 1.53, "r²SCAN": 1.26, "r²SCAN+rVV10": 1.09, "RPBE": 1.86}, {"member": "a dangling bond on Ge, backed by two Ge and one O, at H98, 0.6 Å into the Ge from interface 1, Ge(001) under SiO₂", "note": "In HSE06 and r²SCAN the step between the relaxed ends differs from its name, as Ge94–O202 is bonded at both ends. In HSE06 and r²SCAN the H that is given off ends bonded to Ge81, and not as a free atom. In HSE06 the program warned that an end may lie above its minimum, which would make the barrier from it too low. In HSE06 the path dips at least 0.06 eV under its start on that side of the top, so the barrier from that dip is higher. In r²SCAN another route's start, with the reactants placed otherwise, lies 0.09 eV under this one's, so the barrier from there is that much higher.", "HSE06": 1.11, "HISS": 1.14, "LC-ωPBE": 1.17, "r²SCAN": 0.79, "r²SCAN+rVV10": 0.58}, {"member": "a dangling bond on Si, backed by two O and one Ge, at H101, 1.1 Å into the amorphous SiO₂ from interface 2, Ge(001) under SiO₂", "note": "In HSE06 the step between the relaxed ends differs from its name, as Si100–O202 is bonded at both ends. In HSE06 and r²SCAN the H that is given off ends bonded to Ge11, and not as a free atom. In HSE06 the program warned that an end may lie above its minimum, which would make the barrier from it too low. In HSE06 the path passes a well of at least 0.43 eV, so it is more than one step, and only one of its tops was climbed. In HSE06 the path dips at least 0.15 eV under its end on that side of the top, so the barrier from that dip is higher. In r²SCAN the start reacted as it relaxed, so it was relaxed again with Si100–O202 held apart, at about a learned potential's distance. It is no minimum, and energies that count from it depend on that distance. In r²SCAN the path passes a well of at least 0.86 eV, so it is more than one step, and only one of its tops was climbed. In r²SCAN the path dips at least 0.86 eV under its start on that side of the top, so the barrier from that dip is higher. The two paths differ in whether Ge3–Ge11 and Si100–O202 change, so some of the functionals' spread may come from that.", "HSE06": 0.38, "HISS": 0.37, "LC-ωPBE": 0.46, "r²SCAN": 0.07, "r²SCAN+rVV10": -0.14, "RPBE": 0.76}]}, {"quantity": "the reverse barrier, in eV", "methods_and_checks": ["Plane-wave PAW DFT, with waves that fade out about a cutoff of 510 eV and end at 561, the one k-point (¼, ¼, ¼) and 0.01 eV of Gaussian smearing. A learned potential proposed each route, and r²SCAN and HSE06 each relaxed its ends and its elastic band, unless a member's note says otherwise. The other hybrids are single points on HSE06's path, and the other functionals on r²SCAN's. Each member has its own lowest route, so the partner atoms can differ, as well as what the series changes. A route has a start and an end. Each is this route's own local minimum, with the reactants or the products side by side, and their lowest form can lie well under it. A site alone was relaxed once from the clean stack's structure, with no search for lower forms. Against 10 measured activation energies of H₂'s reaction with dangling bonds and of the H's loss, with zero-point terms, HSE06 was 0.35 eV off on average (16% of their size). That missed our marks, but beat predicting no change between like cases. The others' mean misses were: HISS 0.36 eV (17%), r²SCAN 0.39 eV (18%). At the Si and Ge of a channel, its barriers counted from H₂ in the gas were on average 0.33 eV too low (21%), and its energies to free an H atom 0.48 eV too high (18%). Some of the measured barriers count from H₂ dissolved in the oxide, which could move that first error by 0.1 eV (6%) either way. Those are all in Si, SiGe, SiC or SiO₂, and no other material's, passivant's or step's energy was checked."], "members": [{"member": "a dangling bond on Ge, backed by three Ge, at H99, 1.1 Å into the Ge from interface 2, Ge(001) under SiO₂", "note": "In HSE06 and r²SCAN the H that is given off ends bonded to Ge1, and not as a free atom. In HSE06 and r²SCAN the top still has the end's bonds unstretched. They change between other images, where a top of their own wasn't climbed, and could be higher.", "HSE06": 0.66, "HISS": 0.7, "LC-ωPBE": 0.76, "r²SCAN": 0.67, "r²SCAN+rVV10": 0.67, "RPBE": 0.64}, {"member": "a dangling bond on Ge, backed by two Ge and one O, at H98, 0.6 Å into the Ge from interface 1, Ge(001) under SiO₂", "note": "In HSE06 and r²SCAN the step between the relaxed ends differs from its name, as Ge94–O202 is bonded at both ends. In HSE06 and r²SCAN the H that is given off ends bonded to Ge81, and not as a free atom. In HSE06 the program warned that an end may lie above its minimum, which would make the barrier from it too low. In HSE06 the path dips at least 0.06 eV under its start on that side of the top, so the barrier from that dip is higher. In r²SCAN another route's start, with the reactants placed otherwise, lies 0.09 eV under this one's, so the barrier from there is that much higher.", "HSE06": 0.27, "HISS": 0.4, "LC-ωPBE": 0.62, "r²SCAN": 0.26, "r²SCAN+rVV10": 0.26}, {"member": "a dangling bond on Si, backed by two O and one Ge, at H101, 1.1 Å into the amorphous SiO₂ from interface 2, Ge(001) under SiO₂", "note": "In HSE06 the step between the relaxed ends differs from its name, as Si100–O202 is bonded at both ends. In HSE06 and r²SCAN the H that is given off ends bonded to Ge11, and not as a free atom. In HSE06 the program warned that an end may lie above its minimum, which would make the barrier from it too low. In HSE06 the path passes a well of at least 0.43 eV, so it is more than one step, and only one of its tops was climbed. In HSE06 the path dips at least 0.15 eV under its end on that side of the top, so the barrier from that dip is higher. In r²SCAN the start reacted as it relaxed, so it was relaxed again with Si100–O202 held apart, at about a learned potential's distance. It is no minimum, and energies that count from it depend on that distance. In r²SCAN the path passes a well of at least 0.86 eV, so it is more than one step, and only one of its tops was climbed. In r²SCAN the path dips at least 0.86 eV under its start on that side of the top, so the barrier from that dip is higher. The two paths differ in whether Ge3–Ge11 and Si100–O202 change, so some of the functionals' spread may come from that.", "HSE06": 0.91, "HISS": 0.98, "LC-ωPBE": 1.04, "r²SCAN": 0.89, "r²SCAN+rVV10": 0.87, "RPBE": 0.82}], "agreement": {"margin": 0.05, "all methods": {"on_each_member's_sign": {"agree": 3, "disagree": 0}, "on_each_pair's_order": {"agree": 3, "disagree": 0}}, "HISS against HSE06": {"on_each_member's_sign": {"agree": 3, "disagree": 0}, "on_each_pair's_order": {"agree": 3, "disagree": 0}, "mean_difference": 0.08, "mean_absolute_difference_as_percent_of_the_mean_size": 13.0, "mean_absolute_difference_in_changes_between_members_as_percent_of_their_mean_size": 14.1}, "LC-ωPBE against HSE06": {"on_each_member's_sign": {"agree": 3, "disagree": 0}, "on_each_pair's_order": {"agree": 3, "disagree": 0}, "mean_difference": 0.193, "mean_absolute_difference_as_percent_of_the_mean_size": 31.5, "mean_absolute_difference_in_changes_between_members_as_percent_of_their_mean_size": 39.1}, "r²SCAN against HSE06": {"on_each_member's_sign": {"agree": 3, "disagree": 0}, "on_each_pair's_order": {"agree": 3, "disagree": 0}, "mean_difference": -0.00667, "mean_absolute_difference_as_percent_of_the_mean_size": 2.2, "mean_absolute_difference_in_changes_between_members_as_percent_of_their_mean_size": 4.7}, "r²SCAN+rVV10 against HSE06": {"on_each_member's_sign": {"agree": 3, "disagree": 0}, "on_each_pair's_order": {"agree": 3, "disagree": 0}, "mean_difference": -0.0133, "mean_absolute_difference_as_percent_of_the_mean_size": 3.3, "mean_absolute_difference_in_changes_between_members_as_percent_of_their_mean_size": 7.8}, "RPBE against HSE06": {"on_each_member's_sign": {"agree": 2, "disagree": 0}, "on_each_pair's_order": {"agree": 1, "disagree": 0}, "mean_difference": -0.055, "mean_absolute_difference_as_percent_of_the_mean_size": 7.0, "mean_absolute_difference_in_changes_between_members_as_percent_of_their_mean_size": 28.0}}}]}